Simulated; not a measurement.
{"formula": "VF5", "space_group": "Pnma", "property": "relaxed structure and formation energy", "method": {"name": "r²SCAN+rVV10", "program": "dft", "known_error": "On crystals of molecules or chains in our tests, it missed measured formation enthalpies by 0.07 eV per atom and volumes by 3% on average; but in 131 F-rich crystals, r²SCAN+rVV10, mostly without a U, made every volume smaller than the measured one, by 6% on average. Its competing phases and elements may have used any of our builds. Put on one zero, their energies agreed within 0.13 meV per atom in nine of ten, but about one magnetic run in fifty ended in another state."}, "notes": ["A learned potential took the relaxation's first steps, and DFT finished it. No distortion of lower symmetry was looked for, except any that an order of spins or orbitals brings, so the crystal may be unstable against one.", "The hull is built from a list of measured and predicted phases of these elements, in the same method. Most of those were relaxed by a learned potential and then loosely by DFT, which in a few left the potential's cell as it was.", "In our tests the cohesive energies of 22 transition metals missed by 0.4 eV per atom on average, and a compound carries its elements' errors in proportion.", "A label such as V1 counts that element's sites, in the structure's order.", "The formation energy is relative to bcc V and F₂ molecules.", "The gap of a halide in r²SCAN+rVV10 is typically 25 to 35% too narrow, by our tests."], "structure": {"cell": {"a": 7.327, "b": 5.378, "c": 15.786}, "sites": [["V", "4c", 0.045, 0.25, 0.1419], ["V", "4c", 0.1016, 0.25, 0.6206], ["F", "4c", 0.0152, 0.25, 0.7223], ["F", "4c", 0.0244, 0.25, 0.2509], ["F", "4c", 0.1507, 0.25, 0.0439], ["F", "4c", 0.2578, 0.25, 0.538], ["F", "8d", 0.0307, 0.5141, 0.4167], ["F", "8d", 0.1035, 0.5144, 0.8777], ["F", "8d", 0.233, 0.5007, 0.1686]], "relaxed_in": "r²SCAN+rVV10", "before_relaxation": {"source": "a measured one from the Crystallography Open Database", "space_group": "Pnma", "cell": {"a": 7.53, "b": 5.4, "c": 16.72}, "sites": [["V", "4c", 0.0415, 0.25, 0.1391], ["V", "4c", 0.1068, 0.25, 0.6191], ["F", "4c", 0.0279, 0.25, 0.7152], ["F", "4c", 0.0356, 0.25, 0.241], ["F", "4c", 0.1331, 0.25, 0.0457], ["F", "4c", 0.249, 0.25, 0.5379], ["F", "8d", 0.027, 0.5208, 0.4121], ["F", "8d", 0.1037, 0.5239, 0.8716], ["F", "8d", 0.2295, 0.5039, 0.1594]]}}, "values": {"formation_energy_eV_per_atom": -2.949, "energy_above_hull_meV_per_atom": 0, "cohesive_energy_eV_per_atom": 4.51, "band_gap_eV": 3.27, "gap_is_direct": false, "least_direct_gap_eV": 3.3, "density_g_per_cm3": 3.12, "volume_Å3_per_atom": 12.96, "magnetic_order": "none", "dimensions_of_bonding": 1, "is_polar": false, "nearest_neighbours_Å": {"V–F": 1.7}, "neighbours": {"V1 and V2": "6 F (4 at 1.70 to 1.73 and 2 at 1.96 to 1.97 Å) [VF₆ octahedron, uneven bonds, angles 81 to 97°]", "F1, F2, F3, F4, F5 and F6": "1 V at 1.70 to 1.73 Å", "F7": "2 V at 1.96 and 1.97 Å (145° apart)"}, "shortest_distances_of_other_pairs_Å": {"V–V": 3.75}, "lowest_mixture_of_other_formulas": [{"formula": "V2F9", "space_group": "Cmcm", "share_of_atoms": 0.917, "formation_energy_eV_per_atom": -2.991, "structure_is_from": "the Materials Project"}, {"formula": "F2", "space_group": "Cmce", "share_of_atoms": 0.083, "formation_energy_eV_per_atom": -0.092, "structure_is_from": "the Materials Project"}], "energy_above_that_mixture_meV_per_atom": -200}, "measured": ["Measured at an unlisted temperature: a = 7.530 Å, b = 5.400 Å and c = 16.720 Å (Journal of the Chemical Society A: Inorganic, Physical, Theoretical, page 1651, 1969; COD 1533109). The relaxed volume is 8.5% smaller. In the measured cell, the relaxed fractional coordinates put every atom within 0.19 Å of its measured place.", "The measured melting point is 293 K (quoted by Wikipedia).", "Measured: formation enthalpy -1481 kJ/mol, or -2.558 eV/atom (orthorhombic).", "Measured: formation enthalpy -1481 kJ/mol (orthorhombic).", "Measured: volume 14.16 Å³/atom (diffraction)."], "notes_on_the_results": {"notes": ["Its volume ends 9% smaller than in the measured structure from which it began. The calculation leaves out thermal and zero-point expansion.", "Through its 6 F, each V shares corners with 2 V (V–F–V 145°).", "The strongest bonds, judged by their lengths, form chains, and the shortest contact between those is F–F at 2.67 Å.", "Another structure of this formula, one from the Materials Project in space group P2_12_12_1, is level with the crystal, and its volume is about 4% smaller.", "The relaxed crystal is itself among the listed phases, one from the Materials Project, and the Materials Project or the COD lists a sample in its space group.", "No moments survive from a start with parallel spins.", "The band gap is indirect, from a point near k = (0, 0.25, 0) to Γ. At their nearest, the two edges' k-points lie 0.29 Å⁻¹ apart. The least direct gap lies at Γ. Here k is in the reciprocal axes of the conventional cell."]}, "run_times": {"relaxation_and_ground_state": ["The learned potential PET-OMat, first guess at the structure, which DFT may not use (48 atoms): 14 s on 4 vCPUs (AMD EPYC).", "r²SCAN+rVV10 single point (48 atoms, 12 k-points, spin-polarised): 17 s on 16 vCPUs (AMD EPYC).", "r²SCAN+rVV10 relaxation, 3 runs (48 atoms): from 12 s (18 k-points, 2 steps) to 20 s (12 k-points, 10 steps) on 16 vCPUs (AMD EPYC), summing to 51 s.", "r²SCAN+rVV10 single point with band energies, 2 runs (48 atoms, 18 k-points): 9 s (bands at 11 k-points) and 22 s (bands at 49 k-points) on 16 vCPUs (AMD EPYC).", "Together these used 27 vCPU-minutes."]}}